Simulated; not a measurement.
{"formula": "SrCm2F8", "space_group": "C2/m", "property": "band gap", "method": {"name": "HSE06, without phonons or spin–orbit coupling, but for the values that name the coupling", "program": "dft", "known_error": "We have no test on such magnets, and in our tests on four magnetic dioxides of actinides HSE06 missed the measured gap by 0.3 eV on average."}, "notes": ["Whether the gap is direct is judged in the zone of the magnetic cell, which is twice as large as the crystal's primitive cell and folds its bands.", "That is with the moments along c, and is only an estimate, since a magnet's band edges may be other states in the two methods.", "The remaining notes are on the crystal's structure and ground state.", "Nearly all the compounds of Cm from which the hull is built are copies of like elements' compounds, so a missing competing phase is likelier than usual.", "r²SCAN can choose the wrong magnetic order, or give one to a crystal that really has none."], "values": {"band_gap_eV": 7.01, "gap_type": "indirect", "least_direct_gap_eV": 7.08, "band_gap_with_spin_orbit_eV": 6.11}, "structure": {"cell": {"a": 7.114, "b": 10.563, "c": 4.315, "beta": 103.12}, "sites": [["Sr", "2a", 0, 0, 0], ["Cm", "4h", 0, 0.3217, 0.5], ["F", "4g", 0, 0.2385, 0], ["F", "4i", 0.3693, 0, 0.1926], ["F", "8j", 0.188, 0.1327, 0.5724]], "relaxed_in": "r²SCAN", "starting_structure": "a guess, made by putting other elements into another crystal's structure, with its cell estimated from like compounds, by learned potentials and a fit to DFT's volumes"}, "ground_state": {"method": "r²SCAN", "program": "dft", "energy_above_hull_meV_per_atom": 47, "band_gap_eV": 4.81, "band_gap_with_spin_orbit_eV": 3.9, "magnetic_order": "antiferromagnetic"}, "notes_on_the_results": {"notes": ["The gap with spin–orbit coupling is HSE06's, less the 0.90 eV that the coupling takes from the gap in r²SCAN on this structure."]}, "run_times": {"this_property": ["HSE06 single point with band energies (22 atoms, 18 k-points, bands at 5 k-points, spin-polarised): 4.2 min on 16 vCPUs (Intel Xeon)."]}}